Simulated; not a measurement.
{"formula": "InSe", "space_group": "R3m", "property": "a dopant's or impurity's charge states, levels and formation energy", "of": {"defect": "interstitial As"}, "series": ["Guests between the atoms in InSe (R3m)", "As between the atoms in different crystals"], "results": {"r²SCAN+rVV10": {"method": {"name": "r²SCAN+rVV10 supercell at one k-point, searched from several starting structures in PBEsol, with more supplied afterwards, corrected for its size, and set against HSE06's band edges, with the energies of the states that are stable or nearly so from a larger supercell of 128 atoms at four k-points", "program": "VASP 6.6.1 for the supercells and the alignment of the band edges, and our DFT code for the host's permittivities, gap in HSE06 and competing phases, with our own scripts for the search, the relaxations and the size correction", "known_error": "As it's run here, against 10 measured levels of interstitials (all in Si or Ge), this method was 0.08 eV off on average, or 7% of the gap (18% at worst), where guessing mid-gap is 27% off. Any that it didn't find in the gap (2) count as at its edge. That passed our mark. The tests of the method as it's run here weren't blind: the calculation, and our rules for which values count, were refined after results on those cases had been seen, though nothing was fitted to them. Formation energies were checked only for 8 interstitial 3d metals in Si, and were 0.43 eV (16%) from measured ones on average, and mostly too low.", "formation_energies": "They are VASP's, all lowered by 0.01 eV, which is our DFT code's difference from it on single points at a charge of −1, each with its own elements. That is because VASP's PAW files here are lighter."}, "values": {"host_band_gap_in_HSE06_eV": 1.16, "stable_charges": [1, -1], "transition_levels": [{"charges": "+1/-1", "above_valence_band_eV": 0.31, "below_conduction_band_eV": 0.84}], "formation_energy_with_fermi_level_at_valence_band_top_eV": {"+1": 1.25, "-1": 1.88}, "formation_energy_with_fermi_level_in_mid_gap_eV": 1.3, "growth_for_these_energies": {"favours_the_defect": "most", "chemical_potentials_from_elements_at_0_K_eV": {"As": -0.18}, "in_equilibrium_with": ["solid InAs from the Materials Project", "solid In₂Se₃ (structure from our own calculations)"]}}, "bader_charges": {"method": "Bader's partition of r²SCAN+rVV10's density in our DFT code, on VASP's structures and spins, in units of e. They are usually much smaller than formal charges.", "by_the_cell's_charge": {"+1": {"guest": -0.39, "nearest_neighbours": [{"element": "In", "count": 3, "mean_charge": 0.86, "in_the_perfect_crystal": 0.77}, {"element": "Se", "count": 1, "mean_charge": -0.7, "in_the_perfect_crystal": -0.77}]}, "−1": {"guest": -0.83, "nearest_neighbours": [{"element": "In", "count": 4, "mean_charge": 0.81, "in_the_perfect_crystal": 0.77}]}}}, "second_code": {"method": "Our DFT code repeated the stable states in r²SCAN+rVV10 as single points on VASP's structures and spins, with its own PAW files and its own energies of the elements. It then searched each for a lower electronic state, with the spin free and the atoms held. The structures, the band edges, any change in a larger supercell and any hydrogen-like estimate are taken from the first calculation, so those aren't checked.", "levels_above_valence_band": {"(+1/−1)": {"VASP_eV": 0.31, "dft_eV": 0.32, "difference_as_percent_of_the_gap": 1.0}}, "formation_energy_from_the_elements_in_mid_gap": {"VASP_eV": 1.14, "dft_eV": 1.12, "difference_as_percent": -1.3}, "search_by_charge": {"+1": "It found no state more than 0.05 eV lower.", "−1": "It found no state more than 0.05 eV lower."}}}, "HSE06": {"method": {"name": "HSE06 supercell at one k-point, with the atoms relaxed from where r²SCAN+rVV10 left them after a search in PBEsol, and from the structures that were supplied afterwards, and corrected for its size, with r²SCAN+rVV10's changes of energy in a larger supercell of 128 atoms at four k-points", "program": "Our DFT code, after the semilocal runs in VASP 6.6.1, with our own scripts for the search, the relaxations and the size correction", "known_error": "As it's run here, against 9 measured levels of interstitials (all in Si or Ge), this method was 0.13 eV off on average, or 12% of the gap (28% at worst), where guessing mid-gap is 26% off. Any that it didn't find in the gap (2) count as at its edge. That missed our pass mark, since it lacked over a fifth of the levels. It gave no value for 1 more. The tests of the method as it's run here weren't blind: the calculation, and our rules for which values count, were refined after results on those cases had been seen, though nothing was fitted to them."}, "values": {"host_band_gap_eV": 1.15, "stable_charges": [1, -1], "transition_levels": [{"charges": "+1/-1", "above_valence_band_eV": 0.39, "below_conduction_band_eV": 0.75}]}}, "DD-RSH-CAM": {"method": {"name": "DD-RSH-CAM supercell at one k-point, with the atoms relaxed from where r²SCAN+rVV10 left them after a search in PBEsol, and from the structures that were supplied afterwards, and corrected for its size, with r²SCAN+rVV10's changes of energy in a larger supercell of 128 atoms at four k-points", "program": "Our DFT code, after the semilocal runs in VASP 6.6.1, with our own scripts for the search, the relaxations and the size correction", "known_error": "As it's run here, against 9 measured levels of interstitials (all in Si or Ge), this method was 0.23 eV off on average, or 20% of the gap (54% at worst), and mostly too high, where guessing mid-gap is 26% off. Any that it didn't find in the gap (2) count as at its edge. That missed our pass mark, since it lacked over a fifth of the levels. It gave no value for 1 more. The tests of the method as it's run here weren't blind: the calculation, and our rules for which values count, were refined after results on those cases had been seen, though nothing was fitted to them."}, "values": {"host_band_gap_eV": 1.45, "stable_charges": [1, -1], "transition_levels": [{"charges": "+1/-1", "above_valence_band_eV": 0.51, "below_conduction_band_eV": 0.94}]}}}, "agreement": "The functionals r²SCAN+rVV10, HSE06 and DD-RSH-CAM agree that this defect can turn positive (a donor level) or negative (an acceptor level), and that it is stable at a charge of +1 and −1. A level counts here however deep it is, and needn't dope the crystal. The one level that can be compared is (+1/−1): r²SCAN+rVV10, HSE06 and DD-RSH-CAM put it 27%, 34% and 35% of the way up their gaps, and differ by 8% of the gap. These results aren't independent: they share the structures that were supplied, the hybrids otherwise start from r²SCAN+rVV10's structures and spins, or from each other's, and try no other charge, and r²SCAN+rVV10 takes HSE06's band edges.", "formation_energy_from_the_elements_in_mid_gap": {"about": "The guest comes from its element at 0 K, and any atom that it replaces returns to its own, so no compound limits their chemical potentials. The Fermi level is in the middle of HSE06's gap, and each method has its own lowest charge there. The elements have r²SCAN's structures and magnetic orders in each method, but for weak moments and moves worth under 0.05 eV, and any change that r²SCAN found in a larger supercell is added in each. Unless it's noted otherwise, the r²SCAN and rev-vdW-DF2 values are VASP's, shifted by our DFT code's difference from it on single points in r²SCAN. The HSE06 value comes from the same code and supercells as its levels, with no dispersion forces. The rev-vdW-DF2 value comes from single points in VASP on r²SCAN's structures and spins, at each charge within 0.5 eV of the lowest in r²SCAN. HSE06's and rev-vdW-DF2's formation energies haven't been checked against measurements.", "r²SCAN+rVV10": {"program": "VASP, shifted towards our DFT code", "charge": -1, "energy_eV": 1.12}, "HSE06": {"program": "our DFT code", "charge": -1, "energy_eV": 1.39, "by_charge_with_fermi_level_at_valence_band_top_eV": {"+1": 1.18, "−1": 1.96}}, "rev-vdW-DF2": {"program": "VASP, shifted towards our DFT code", "charge": -1, "energy_eV": 1.24}, "agreement": {"on_the_sign": "they agree", "spread_eV": 0.27, "spread_as_percent_of_the_mean_size": 22}}, "explaining_quantities": {"about": "These are for the first supercell, and the charges that came out stable, except those whose energy is only an estimate. Each functional relaxes from the last one's structure, and stops once it's predicted to gain under 8 meV more (16 in r²SCAN, after its first step), so distances may be a few hundredths of an Å off its own minimum, or still the last one's. One k-point can split bonds that should be equal, by as much as 6% for a soft centre in a narrow gap, and so a splitting of that size doesn't show a real distortion. A guest's move off its site may be false too. Orbitals are Kohn–Sham ones at the supercell's one k-point, which misses the band edges, and count from that functional's own valence-band top with no correction for the cell's charge, so they aren't transition levels. The nearest atoms needn't all be bonded.", "host_band_edges_on_r²SCAN+rVV10's_structure_with_the_mean_potentials_aligned": {"r²SCAN+rVV10": {"valence_band_top_eV": 0.0, "conduction_band_bottom_eV": 0.79}, "HSE06": {"valence_band_top_eV": -0.2, "conduction_band_bottom_eV": 0.96}}, "host_static_permittivity_in_r²SCAN_principal_values": [7.6, 10.7, 10.7], "r²SCAN+rVV10": {"moments_and_shares": "within VASP's atomic spheres", "by_charge": {"+1": {"nearest_atoms_Å": {"Se": [2.44], "In": [2.62, 2.65, 2.67]}, "largest_move_of_a_host_atom_Å": 3.1, "the_cell's_moment_μB": 0, "highest_filled_orbital": {"eV": -0.19, "percent_on_the_guest": 1}, "lowest_empty_orbital": {"eV": 1.33, "percent_on_the_guest": 5}}, "-1": {"no_atom_moved_in_this_functional": true, "nearest_atoms_Å": {"In": [2.61, 2.61, 2.61, 2.75]}, "largest_move_of_a_host_atom_Å": 3.77, "the_cell's_moment_μB": 0, "highest_filled_orbital": {"eV": -0.13, "percent_on_the_guest": 3}, "lowest_empty_orbital": {"eV": 1.57, "percent_on_the_guest": 3}}}}, "HSE06": {"moments_and_shares": "Hirshfeld's and Voronoi's, in our DFT code", "by_charge": {"+1": {"nearest_atoms_Å": {"Se": [2.42], "In": [2.62, 2.65, 2.67]}, "largest_move_of_a_host_atom_Å": 3.08, "the_cell's_moment_μB": 0, "highest_filled_orbital": {"eV": -0.21, "percent_on_the_guest": 1}, "lowest_empty_orbital": {"eV": 1.72, "percent_on_the_guest": 5}}, "-1": {"nearest_atoms_Å": {"In": [2.61, 2.61, 2.61, 2.75]}, "largest_move_of_a_host_atom_Å": 3.8, "the_cell's_moment_μB": 0, "highest_filled_orbital": {"eV": -0.14, "percent_on_the_guest": 3}, "lowest_empty_orbital": {"eV": 1.97, "percent_on_the_guest": 3}}}}, "DD-RSH-CAM": {"moments_and_shares": "Hirshfeld's and Voronoi's, in our DFT code", "by_charge": {"+1": {"nearest_atoms_Å": {"Se": [2.42], "In": [2.62, 2.65, 2.68]}, "largest_move_of_a_host_atom_Å": 3.09, "the_cell's_moment_μB": 0, "highest_filled_orbital": {"eV": -0.24, "percent_on_the_guest": 1}, "lowest_empty_orbital": {"eV": 2.01, "percent_on_the_guest": 4}}, "-1": {"nearest_atoms_Å": {"In": [2.61, 2.62, 2.62, 2.75]}, "largest_move_of_a_host_atom_Å": 3.79, "the_cell's_moment_μB": 0, "highest_filled_orbital": {"eV": -0.17, "percent_on_the_guest": 4}, "lowest_empty_orbital": {"eV": 2.27, "percent_on_the_guest": 3}}}}}, "structure": {"host": {"relaxed_in": "r²SCAN+rVV10", "relaxed_by": "our DFT code", "cell": {"a": 4.019, "c": 25.252}, "sites": [["In", "3a", 0, 0, 0], ["In", "3a", 0, 0, 0.1103], ["Se", "3a", 0, 0, 0.2832], ["Se", "3a", 0, 0, 0.4938]], "starting_structure": "a calculated one from the Materials Project"}, "defect_in_r²SCAN+rVV10": {"supercell_vectors_Å": [[-8.038, 2.32, -8.417], [-2.01, -8.122, -8.417], [-10.048, 1.16, 8.417]], "the_16_nearest_atoms_from_the_guest_by_charge_Å": {"+1": [["Se", 1.2, 1.43, -1.57], ["In", 1.93, 1.17, 1.33], ["In", -2.34, 1.09, -0.63], ["In", -0.13, -2.56, -0.77], ["Se", 1.79, -3.58, 0.72], ["Se", -2.21, 3.35, 0.7], ["Se", -2.16, -3.49, 0.65], ["Se", 4.1, -0.21, 0.97], ["In", -2.28, 1.01, -3.42], ["Se", -4.25, -0.11, 0.73], ["Se", 1.82, 3.77, 1.1], ["In", -0.24, -2.56, -3.54], ["In", 3.74, -2.36, -0.56], ["In", 1.63, 0.91, -4.06], ["In", -0.17, 4.45, -0.57], ["Se", -2.27, 1.02, 3.77]], "-1": [["In", -0.02, -2.29, 1.24], ["In", -2.0, 1.15, 1.22], ["In", 1.99, 1.16, 1.23], ["In", -0.02, -0.09, -2.75], ["Se", 2.35, -1.34, -2.62], ["Se", -2.39, -1.33, -2.64], ["Se", -0.01, 2.55, -2.83], ["Se", -2.09, 3.48, -0.01], ["Se", 2.02, -3.55, 0.12], ["Se", 4.09, -0.01, 0.08], ["Se", -2.03, -3.57, 0.07], ["Se", 2.03, 3.57, 0.11], ["Se", -4.12, 0.01, 0.11], ["In", -0.01, -2.3, 4.01], ["In", -1.99, 1.19, 3.99], ["In", 2.03, 1.2, 4.01]]}}}, "notes": {"on all the methods": ["Charges from +3 to −3 were calculated, in a supercell of 48 atoms whose images lie 11.9 Å apart. There, at one mean-value k-point, away from Γ, VASP relaxed 119 defect structures with PBEsol, and then, with r²SCAN+rVV10, the best at each charge that the defect held. A relaxation stops, often at its first step in the second functional, once it is predicted to gain under 4 meV more in the first or 8 meV in the second (16 after its first step), and that gain is counted. One that runs out of steps may have up to 50 meV left. The size correction (after Kumagai and Oba) uses a static permittivity of 7.6 to 10.7 by axis. Of the structures in PBEsol, 48 began from random places, at charges of +2, +1, 0 and −1, and nine of these came to no usable end. Where PBEsol left other forms near the best there, the lowest few were relaxed in r²SCAN+rVV10 too. Last, ten in PBEsol began from the best structure of a nearby charge. That stage, with its finds carried to nearby charges, lowered the first supercell's own state by 0.15 eV at +1 and 0.16 eV at −1. Since the first supercell's size can decide between close structures, three more of them, at charges of 0 and −1, were relaxed in r²SCAN+rVV10 in a larger one too. No clearly lower state came of that. After all that, two more structures were supplied, since other runs of ours suggested a lower state or a further stable charge. At +1 and −1 there were two that we had reached by relaxations, at this charge or others, from a starting structure with the guest in a host atom's place and that atom beside it. Each was relaxed in r²SCAN+rVV10 in the first supercell and, if it was sound there, in the larger one, which decides. That lowered r²SCAN+rVV10's own state by 0.51 eV at +1 and 1.01 eV at −1. Each form that we had reached so was also tried in PBEsol at any nearby charge where it seemed promising, and only the best were supplied.", "But for what was supplied, only its likeliest places and some random ones were calculated, so a lower one may have been missed.", "A guest that takes a host atom's site, and leaves that atom between the others, can count as this defect too, but the search often misses such forms. The values aren't compared with those of the two as separate defects, which may cost less.", "At a charge of −1 it has in effect taken one Se's site in the first supercell, so the atom without a site is the host's.", "Only the nearest neighbours are listed, so longer bonds may be left out.", "Every value leaves out spin–orbit coupling, which in r²SCAN+rVV10 narrows the host's gap by 0.02 eV (3%).", "The host was relaxed with its symmetry kept. On a coarser k-mesh that both codes took, VASP's gap with the supercell's PAW files differs from our DFT code's in HSE06 by −0.017 eV (−1.5%), and in DD-RSH-CAM by −0.008 eV (−0.5%).", "DD-RSH-CAM's share of exact exchange comes from the electronic permittivity in r²SCAN, and wasn't made self-consistent. Fitted to the screening in the random-phase approximation on r²SCAN's bands, its inverse range is 1.18 Å⁻¹.", "The search can still miss a lower structure. In 91 settled defects of a random sample, twelve further random starting structures at each charge that they held lowered the least energy at some Fermi level by over 0.1 eV in 11, in r²SCAN's first supercell. The median of those falls was 0.4 eV (17% of the gap), and the largest 1.9 eV. Counting unstable charges too, 27 of 424 states fell by over 0.1 eV. This record's values include no such further random structures.", "At a charge of +1 and −1, the stage with random starts replaced the search's earlier state, for a gain of under 0.5 eV. That earlier state may not have gone on to any larger supercell or hybrid, where it could be the lower. ", "To scale any error here, 0.1 eV is 8.7% of this crystal's gap in HSE06. The tests and other runs of ours that the methods' notes cite mostly used earlier builds of the programs."], "on r²SCAN+rVV10": ["Aligned by the mean electrostatic potential, HSE06's valence-band top lies 0.20 eV below r²SCAN+rVV10's, and its conduction-band bottom 0.17 eV above r²SCAN+rVV10's, whose gap is 0.79 eV with the supercell's settings. Unless it is said below, a deep level stays put while those edges move, so its depth changes by that edge's shift.", "With r²SCAN+rVV10, VASP also relaxed the states that are stable or nearly so in a larger supercell, of 128 atoms whose images lie 16.1 Å apart, and corrected them likewise. That changed their energies by 0.00 eV at +1, +0.02 eV at 0 and +0.04 eV at −1. In that cell they and the perfect crystal were last relaxed with four k-points in place of one, which by itself changed their energies by up to 0.03 eV. The results include those changes, while the structures are the first cell's. Any other charge takes the change of the nearest one that was repeated. Counting from the valence-band top, the first cell alone gave (+1/−1) at 0.29 eV.", "The level (+1/−1) takes more than one electron at once (negative U), and there the charge 0 lies 0.27 eV higher by a hydrogen-like estimate.", "At a charge of −1, it has 4 In at 2.61 to 2.75 Å, and 2 Se atoms have moved 3.0 to 3.8 Å off their sites. At a charge of +1, it has 1 Se at 2.44 Å and 3 In at 2.62 to 2.67 Å, and one Se atom has moved 3.1 Å off its site.", "From its element at 0 K, whatever else that would form, it costs 0.18 eV less.", "With the Fermi level at the valence-band top, the formation energy is 2.43 eV at a charge of +3, 2.33 eV at +2, 5.26 eV at −2 and 7.02 eV at −3. By these runs those charges are never stable, and in a larger cell the defect may not keep them.", "The chemical potentials rest on energies at 0 K in r²SCAN+rVV10, by our DFT code, of the elements, the host and any competing phases, each relaxed within its symmetry and searched for lower magnetic states in small cells. Those phases were picked from lists of known and predicted crystals by earlier calculations and learned potentials' estimates, so one may have been missed. Unmeasured cells that seem to be only the host with a little of the guest weren't counted."], "on HSE06": ["Our DFT code then relaxed the perfect cell and nine of the defect's structures in HSE06, on the same lattice but without dispersion forces. The perfect cell's atoms moved by up to 0.02 Å, which gained 0.04 eV, and the defect's structures were given the same moves beforehand. The valence-band top and the gap of 1.15 eV are HSE06's by our DFT code for the crystal's own cell, whose atoms were relaxed likewise, but on a k-mesh and with its symmetry kept. That narrowed the gap by 0.01 eV.", "At each structure's end our DFT code searched for a lower electronic state, with the net spin free. The atoms were held in that search, so it can miss a state that is lower only once they have moved. For the states that count it found none more than 0.03 eV lower.", "Last, this hybrid relaxed the defect straight from each supplied structure. At +1 and −1 that gave the state that counts, whose gain on relaxing is from there.", "With r²SCAN+rVV10, VASP also relaxed the states that are stable or nearly so in a larger supercell, of 128 atoms whose images lie 16.1 Å apart, and corrected them likewise. That changed their energies by 0.00 eV at +1, +0.02 eV at 0 and +0.04 eV at −1. In that cell they and the perfect crystal were last relaxed with four k-points in place of one, which by itself changed their energies by up to 0.03 eV. HSE06 wasn't run in that cell, and its energies at those charges are given the same changes. Any other charge takes the change of the nearest one that was repeated.", "As the Fermi level rises through the gap, the defect's charge goes from +1 to −1. (+1/−1) lies 0.39 eV above the valence-band top and 0.75 eV below the conduction-band bottom. It takes more than one electron at once (negative U), and there the charge 0 lies 0.35 eV higher by a hydrogen-like estimate.", "Counting from the valence-band top, the study from r²SCAN+rVV10's energies, in HSE06's gap of 1.16 eV on r²SCAN's structure, has (+1/−1) at 0.31 eV.", "At a charge of −1, it has 4 In at 2.61 to 2.75 Å, and 2 Se atoms have moved 3.0 to 3.8 Å off their sites. At a charge of +1, it has 1 Se at 2.42 Å and 3 In at 2.62 to 2.67 Å, and one Se atom has moved 3.1 Å off its site.", "The defect's own relaxation in HSE06 gained 0.02 eV at +3, 0.02 eV at +2, 0.02 eV at +1, 0.01 eV at 0, 0.01 eV at −1, 0.01 eV at −2 and 0.01 eV at −3."], "on DD-RSH-CAM": ["Our DFT code then relaxed the perfect cell and nine of the defect's structures in DD-RSH-CAM, on the same lattice but without dispersion forces. The perfect cell's atoms moved by up to 0.01 Å, which gained 0.04 eV, and the defect's structures were given the same moves beforehand. The valence-band top and the gap of 1.45 eV are DD-RSH-CAM's by our DFT code for the crystal's own cell, whose atoms were relaxed likewise, but on a k-mesh and with its symmetry kept. That narrowed the gap by 0.03 eV. DD-RSH-CAM's share of exact exchange falls from 100% at short range to 14% at long range, which is the inverse of the crystal's electronic permittivity, and is half way between at 0.4 Å.", "At each structure's end our DFT code searched for a lower electronic state, with the net spin free. The atoms were held in that search, so it can miss a state that is lower only once they have moved. For the states that count it found none more than 0.03 eV lower.", "Last, this hybrid relaxed the defect straight from each supplied structure. At +1 and −1 that gave the state that counts, whose gain on relaxing is from there.", "With r²SCAN+rVV10, VASP also relaxed the states that are stable or nearly so in a larger supercell, of 128 atoms whose images lie 16.1 Å apart, and corrected them likewise. That changed their energies by 0.00 eV at +1, +0.02 eV at 0 and +0.04 eV at −1. In that cell they and the perfect crystal were last relaxed with four k-points in place of one, which by itself changed their energies by up to 0.03 eV. DD-RSH-CAM wasn't run in that cell, and its energies at those charges are given the same changes. Any other charge takes the change of the nearest one that was repeated.", "As the Fermi level rises through the gap, the defect's charge goes from +1 to −1. (+1/−1) lies 0.51 eV above the valence-band top and 0.94 eV below the conduction-band bottom. It takes more than one electron at once (negative U), and there the charge 0 lies 0.47 eV higher by a hydrogen-like estimate.", "Counting from the valence-band top, the study from r²SCAN+rVV10's energies, in HSE06's gap of 1.2 eV, has (+1/−1) at 0.31 eV. That puts (+1/−1) 0.84 eV below HSE06's conduction-band bottom.", "At a charge of −1, it has 4 In at 2.61 to 2.75 Å, and 2 Se atoms have moved 3.0 to 3.8 Å off their sites. At a charge of +1, it has 1 Se at 2.42 Å and 3 In at 2.62 to 2.68 Å, and one Se atom has moved 3.1 Å off its site.", "The defect's own relaxation in DD-RSH-CAM gained 0.02 eV at +3, 0.02 eV at +2, 0.01 eV at +1, 0.01 eV at 0, 0.01 eV at −1, 0.01 eV at −2 and 0.01 eV at −3."]}, "run_times": ["HSE06 single point, with a search for lower states, in our DFT code (48 atoms): 154 s on 8 vCPUs (AMD EPYC).", "HSE06 relaxation, with a search for lower states, in our DFT code, 8 runs (48 to 49 atoms): 122 to 503 s each on 8 vCPUs (AMD EPYC, Intel Xeon).", "HSE06 band edges of the host in our DFT code (4 atoms): 7 s on 16 vCPUs (AMD EPYC).", "HSE06 relaxation of the host's own cell in our DFT code (4 atoms): 19 s on 8 vCPUs (Intel Xeon).", "HSE06 band edges of the host in our DFT code (4 atoms): 14 s on 8 vCPUs (Intel Xeon).", "DD-RSH-CAM single point, with a search for lower states, in our DFT code (48 atoms): 212 s on 8 vCPUs (AMD EPYC).", "DD-RSH-CAM relaxation, with a search for lower states, in our DFT code, 8 runs (48 to 49 atoms): 170 to 1,250 s each on 8 vCPUs (AMD EPYC, Intel Xeon).", "DD-RSH-CAM band edges of the host in our DFT code (4 atoms): 10 s on 16 vCPUs (AMD EPYC).", "DD-RSH-CAM relaxation of the host's own cell in our DFT code (4 atoms): 23 s on 8 vCPUs (Intel Xeon).", "DD-RSH-CAM band edges of the host in our DFT code (4 atoms): 13 s on 8 vCPUs (AMD EPYC).", "HSE06 relaxation, with a search for lower states, in our DFT code, 2 runs (49 atoms): 13 s each on one H100.", "DD-RSH-CAM relaxation, with a search for lower states, in our DFT code, 2 runs (49 atoms): 20 to 46 s each on one H100.", "HSE06 single point of a reference in our DFT code (2 atoms): 28 s on 8 vCPUs (AMD EPYC).", "r²SCAN+rVV10 single point, with a search for lower states, in our DFT code, 3 runs (48 to 49 atoms): 53 to 75 s each on 8 vCPUs (AMD EPYC, AMD EPYC 9755).", "r²SCAN+rVV10 single point of a reference in our DFT code (2 atoms): 7 s on 8 vCPUs (Intel Xeon)."]}